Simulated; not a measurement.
{"formula": "La2RuPd3As4", "space_group": "P-4m2", "property": "orbital make-up of the electronic states", "method": {"name": "r²SCAN, with Löwdin's projections of the states", "program": "our DFT code", "known_error": "In our tests on 61 crystals, our DFT code and VASP agreed within 0.05 eV on a centre and 1 point on a share nine times in ten, but another choice of orbitals often changes a share by 10 to 60% of itself, and typically moves a centre by 0.1 eV, or by 0.3 for an early metal's d and 0.7 for a metal's p."}, "notes": ["Our DFT code projects the states on free atoms' orbitals, made orthogonal by Löwdin's method, and our own script averages over energy, so counts and shares are approximate.", "A shell's centre is the mean energy of the middle 80% of its filled states, over all its element's atoms, and its marks are the means around their 10% and 90% points. Its count includes its share of the bonds, so a formally empty shell has one too.", "Energies are from the Fermi level, and states are counted down to −12 eV, or −17 for La 5d, As 4s and As 4p. A shell may have gaps between its marks, so its centre is a mean and needn't be a level. Weight in a distant band can pull a mark far out, and the centre too.", "Densities of states are of both spins, and are converged to about 5%, except beside narrow peaks and in dips. Those at the Fermi level are averaged over about 0.1 eV, so beside a steep edge they take in its tail.", "The rest of the states lies in shells that aren't named, such as most elements' outer s, or in no orbital, as between the atoms. Most metals' empty p shells aren't projected on, so their neighbours' counts and shares take in part of that weight.", "The d shell of La is wide enough to take in part of the neighbours' states, so its weight in the filled states and at the Fermi level can be too high.", "The f shell of La is empty in the free atom, so its count is mixed in from other states, and its weight in the filled states and at the Fermi level depends much on the projection.", "The remaining notes are on the crystal's structure and ground state.", "r²SCAN can give a metal moments that are too large, or that the real one lacks, and can choose the wrong order."], "caution": "The crystal's structure or ground state is in some doubt; see the notes after the results.", "structure": {"cell": {"a": 4.389, "c": 10.065}, "sites": [["La", "2g", 0, 0.5, 0.2522], ["Ru", "1a", 0, 0, 0], ["Pd", "1b", 0.5, 0.5, 0], ["Pd", "2g", 0, 0.5, 0.6231], ["As", "1c", 0.5, 0.5, 0.5], ["As", "1d", 0, 0, 0.5], ["As", "2g", 0, 0.5, 0.8709]], "relaxed_in": "r²SCAN", "starting_structure": "a calculated one from the Alexandria database"}, "values": {"filled_shells": {"La 5d": {"electrons_per_atom": 2.1, "centre_eV": -2.8, "lower_mark_eV": null, "upper_mark_eV": -0.4}, "La 4f": {"electrons_per_atom": 0.2, "centre_eV": -1.99, "lower_mark_eV": -5.2, "upper_mark_eV": -0.2}, "Ru 4d": {"electrons_per_atom": 7.4, "centre_eV": -2.21, "lower_mark_eV": -4.8, "upper_mark_eV": -0.5}, "Pd 4d": {"electrons_per_atom": 9.2, "centre_eV": -3.86, "lower_mark_eV": -5.6, "upper_mark_eV": -2.0}, "As 4s": {"electrons_per_atom": 1.6, "centre_eV": -11.63, "lower_mark_eV": -12.7, "upper_mark_eV": -5.5}, "As 4p": {"electrons_per_atom": 3.5, "centre_eV": -4.04, "lower_mark_eV": -6.1, "upper_mark_eV": -1.0}}, "states_at_the_fermi_level_per_eV_per_atom": 0.31, "mean_states_per_eV_per_atom_in_ranges_from_the_fermi_level": {"−1.5 to 0 eV": 0.55, "−0.3 to 0 eV": 0.55, "0 to 0.3 eV": 0.31, "0 to 1.5 eV": 0.43}, "shares_at_the_fermi_level_percent": {"Ru 4d": 25, "As 4p": 24, "La 5d": 23, "Pd 4d": 15, "La 4f": 4, "As 4s": 3, "the rest": 6}, "states_at_the_fermi_level_per_eV_per_atom_of_its_element": {"La 5d": 0.35, "La 4f": 0.058, "Ru 4d": 0.77, "Pd 4d": 0.16, "As 4s": 0.023, "As 4p": 0.19}}, "ground_state": {"method": "r²SCAN", "program": "our DFT code", "energy_above_hull_meV_per_atom": 88, "magnetic_order": "antiferromagnetic"}, "notes_on_the_results": {"notes": ["Part of La 5d lies far down, among the s bands, which pull its lower mark down to −8.7 eV, so that isn't given as a value.", "Within 1.5 eV of the Fermi level the density of states, per eV and atom and averaged over about 0.1 eV, is highest (0.90) at the lower end of that range. Within 1.5 eV of the Fermi level it is lowest (0.28) at +1.30 eV.", "The remaining notes are on the crystal's structure and ground state.", "The ground state leaves out spin–orbit coupling, which is strong on Ru, and can change or remove the moments, and with them the order and any gap."]}, "run_times": {"this_property": ["Our DFT code, r²SCAN single point with density of states (20 atoms, 144 k-points, 847-point k-mesh for the density of states, spin-polarised): 2.5 min on 16 vCPUs (AMD EPYC)."]}}